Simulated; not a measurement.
{"material": "amorphous Si₅₉Al₂₂B₁₉ oxynitride with 49% N", "family": "silicate glasses and oxynitrides", "design": {"base": "Si", "second": "Al", "second_percent": 22, "third": "B", "third_percent": 19, "fourth": null, "fourth_percent": 0, "nitrogen": 49}, "nominal_atomic_percent": {"Al": 9.01, "B": 7.78, "N": 28.93, "O": 30.11, "Si": 24.16}, "method": "One cell of this glass, which learned potentials quenched from the melt and DFT then relaxed. One cell's values scatter about the glass's. Springs kept the hot anions from pairing. So fast a quench leaves more disorder than a real glass has, and the composition may really crystallise or unmix. VASP then calculated the cells in r²SCAN+rVV10 at one k-point, without spin. A cell counts as relaxed if no force is over 0.15 eV/Å. A learned potential proposes how the ions follow a strain or a field, and directions in which it slides are pinned. That can leave one cell's modulus a fifth too high. The moduli are Voigt's averages, an upper bound. Neighbours are counted within 1.32 times the cation's usual distance to its three nearest anions, and their means are over the cations. The mean bond length averages each kind of bond's median. The formation energy is from the elements' crystals and molecules, whose runs had their own cutoff and k-meshes, with no correction. The electrons' responses are plain r²SCAN's. The spectrum is of independent electrons on a finer mesh, with the empty bands raised by HSE06's shift. Tauc's line is fitted where α is 30,000 to 200,000 per cm, and no gap is given where it ends well below the cells' lowest transitions. The index is at 633 nm, from ε∞ in a finite field, with that spectrum's dispersion.", "check_against_measurements": {"summary": "Against measurements on dense films and bulk glasses of oxides and oxynitrides, this method's mean error, and its root-mean-square error in a change, were: density 1% low and 5% (45 cases); Young's modulus 18% low and 21% (29 cases); index 1% high and 3% (34 cases); dielectric constant κ 3% low and 37% (76 cases); Tauc gap 13% low and 23% (31 cases, and 1 with no value). Over amorphous materials of all sorts, they were 1% high and 2% for 50 bond lengths, and 1% high and 13% for 53 coordination numbers. No formation energy or thermal conductivity was compared.", "properties": {"density": {"bar": "met", "least_change_taken_as_resolved": "12%"}, "Young's modulus": {"bar": "missed, with an error in a change of 21% (23% among films), against a bar of 11% and 64% for predicting no change", "least_change_taken_as_resolved": "26%"}, "refractive index": {"bar": "missed, with an error in a change of 4.1% among films, against a bar of 3.5% and 19% for predicting no change", "least_change_taken_as_resolved": "7%"}, "dielectric constant κ": {"bar": "missed, with an error in a change of 37% (45% among films), against a bar of 15% and 90% for predicting no change", "least_change_taken_as_resolved": "57%"}, "Tauc gap": {"bar": "missed, with an error in a change of 23%, against a bar of 9% and 39% for predicting no change", "least_change_taken_as_resolved": "26%"}, "mean bond length": {"bar": "missed, with an error in a change of 2.7% among films, against a bar of 2% and 22% for predicting no change", "least_change_taken_as_resolved": "4%"}, "mean coordination number": {"bar": "missed, with an error in a change of 13% (15% among films), against a bar of 10% and 69% for predicting no change", "least_change_taken_as_resolved": "17%"}}}, "caution": "Some of these results are doubtful; see the notes after them.", "atoms_in_the_cell": {"Al": 9, "B": 7, "N": 28, "O": 30, "Si": 24}, "density_g_per_cm3": 2.709, "youngs_modulus_gpa": 151.109, "mean_coordination": 3.975, "mean_bond_length_angstrom": 1.703, "formation_energy_ev_per_atom": -1.96, "static_dielectric_constant": 6.444, "refractive_index": 1.764, "tauc_gap_ev": 5.379, "bulk_modulus_gpa": 105.015, "shear_modulus_gpa": 59.955, "electronic_dielectric_constant": 3.049, "hse06_gap_between_levels_at_gamma_ev": 4.852, "failures": [], "structure_from_the_learned_potential": {"cubic_cell_side_angstrom": 10.477, "positions_angstrom": {"Al": [[6.463, 5.662, 10.028], [9.541, 7.837, 6.206], [7.26, 9.601, 5.899], [5.296, 4.955, 2.628], [2.843, 5.441, 3.679], [9.131, 8.452, 3.444], [4.328, 0.44, 4.884], [6.396, 10.456, 10.161], [7.624, 3.596, 3.639]], "B": [[0.025, 2.186, 9.099], [3.544, 6.627, 1.155], [4.23, 1.668, 0.334], [7.448, 6.12, 2.334], [8.632, 5.842, 8.331], [9.246, 2.333, 5.223], [5.362, 4.842, 5.212]], "N": [[5.721, 0.169, 5.841], [3.966, 10.012, 3.359], [9.466, 4.271, 3.459], [4.197, 7.854, 1.552], [5.68, 1.409, 0.637], [9.586, 8.0, 10.348], [5.291, 5.868, 6.238], [4.434, 4.724, 4.207], [0.206, 2.204, 4.857], [8.782, 6.736, 2.2], [6.335, 6.226, 1.377], [5.496, 10.381, 8.54], [3.039, 1.626, 4.456], [6.264, 2.598, 7.659], [1.396, 2.326, 9.534], [1.402, 8.088, 8.752], [3.981, 2.148, 9.432], [9.621, 6.687, 7.771], [6.866, 8.944, 0.772], [8.219, 5.816, 9.725], [7.648, 5.207, 7.407], [0.464, 2.778, 1.726], [7.855, 0.378, 7.095], [5.973, 3.939, 10.208], [3.058, 7.373, 4.044], [3.098, 1.508, 1.29], [8.29, 0.033, 9.833], [1.01, 7.946, 5.938]], "O": [[0.616, 0.325, 0.541], [2.789, 6.285, 7.338], [3.49, 9.278, 9.802], [5.848, 8.111, 3.317], [8.163, 3.119, 1.277], [0.954, 6.186, 3.58], [1.54, 8.569, 1.09], [2.856, 6.661, 10.462], [9.569, 2.96, 9.722], [7.249, 7.896, 6.625], [8.303, 2.081, 4.264], [1.372, 0.295, 2.847], [8.816, 2.996, 6.383], [3.557, 8.678, 7.204], [2.821, 0.481, 7.812], [1.772, 3.88, 4.101], [6.107, 3.355, 2.463], [5.56, 6.536, 8.571], [2.231, 2.739, 6.891], [4.197, 4.324, 8.213], [0.449, 8.609, 3.343], [7.098, 5.392, 3.405], [10.179, 5.124, 0.749], [9.655, 9.181, 7.789], [9.34, 9.57, 1.936], [8.678, 9.203, 4.946], [10.178, 1.249, 8.186], [3.588, 5.457, 1.923], [9.244, 6.897, 4.641], [6.547, 3.934, 5.289]], "Si": [[8.525, 9.264, 0.452], [4.279, 5.781, 7.59], [7.361, 3.636, 6.756], [9.688, 3.536, 0.77], [6.527, 2.857, 0.934], [2.152, 7.8, 7.212], [2.918, 0.785, 2.908], [5.902, 7.908, 1.642], [5.192, 3.209, 8.89], [1.871, 2.526, 5.294], [4.156, 8.358, 3.224], [2.593, 1.995, 8.375], [8.963, 0.163, 8.278], [2.325, 8.216, 10.185], [3.916, 9.844, 8.321], [9.788, 5.874, 3.503], [0.311, 3.205, 3.418], [10.202, 7.946, 8.754], [1.44, 7.7, 4.325], [1.455, 1.733, 0.695], [6.596, 6.507, 7.084], [9.227, 6.429, 0.462], [6.26, 0.859, 7.32], [0.63, 9.722, 1.836]]}}, "structure_relaxed_by_dft": {"cubic_cell_side_angstrom": 10.455, "positions_angstrom": {"Al": [[6.442, 5.658, 10.011], [9.505, 7.829, 6.2], [7.242, 9.577, 5.869], [5.272, 4.945, 2.623], [2.817, 5.408, 3.664], [9.114, 8.43, 3.437], [4.294, 0.418, 4.898], [6.395, 10.439, 10.141], [7.585, 3.594, 3.664]], "B": [[0.03, 2.193, 9.059], [3.538, 6.61, 1.143], [4.217, 1.664, 0.339], [7.428, 6.113, 2.347], [8.618, 5.828, 8.325], [9.212, 2.308, 5.222], [5.333, 4.838, 5.201]], "N": [[5.702, 0.152, 5.83], [3.953, 9.99, 3.356], [9.43, 4.25, 3.461], [4.197, 7.832, 1.551], [5.671, 1.404, 0.644], [9.582, 7.993, 10.33], [5.274, 5.875, 6.216], [4.407, 4.701, 4.202], [0.191, 2.188, 4.853], [8.768, 6.723, 2.201], [6.322, 6.214, 1.385], [5.502, 10.354, 8.528], [3.02, 1.612, 4.467], [6.253, 2.585, 7.65], [1.396, 2.297, 9.514], [1.404, 8.088, 8.731], [3.974, 2.145, 9.417], [9.598, 6.678, 7.762], [6.869, 8.932, 0.77], [8.196, 5.819, 9.721], [7.627, 5.193, 7.4], [0.441, 2.761, 1.713], [7.842, 0.377, 7.059], [5.946, 3.938, 10.195], [3.063, 7.343, 4.036], [3.09, 1.509, 1.297], [8.283, 0.046, 9.801], [1.006, 7.94, 5.923]], "O": [[0.616, 0.302, 0.538], [2.769, 6.266, 7.325], [3.482, 9.281, 9.78], [5.854, 8.115, 3.317], [8.145, 3.128, 1.243], [0.953, 6.162, 3.58], [1.546, 8.533, 1.093], [2.877, 6.646, 10.41], [9.558, 2.989, 9.667], [7.256, 7.884, 6.624], [8.267, 2.069, 4.256], [1.357, 0.301, 2.849], [8.791, 2.991, 6.374], [3.565, 8.65, 7.186], [2.856, 0.498, 7.75], [1.754, 3.854, 4.079], [6.103, 3.355, 2.466], [5.541, 6.533, 8.553], [2.214, 2.76, 6.881], [4.193, 4.311, 8.177], [0.456, 8.579, 3.328], [7.074, 5.394, 3.422], [10.178, 5.124, 0.749], [9.642, 9.166, 7.762], [9.321, 9.547, 1.938], [8.669, 9.18, 4.936], [10.164, 1.258, 8.14], [3.574, 5.443, 1.917], [9.225, 6.871, 4.645], [6.528, 3.934, 5.288]], "Si": [[8.524, 9.257, 0.443], [4.264, 5.775, 7.57], [7.34, 3.625, 6.755], [9.669, 3.539, 0.748], [6.514, 2.853, 0.935], [2.147, 7.788, 7.192], [2.907, 0.787, 2.913], [5.897, 7.901, 1.638], [5.183, 3.201, 8.873], [1.85, 2.513, 5.287], [4.152, 8.34, 3.222], [2.594, 1.997, 8.351], [8.953, 0.171, 8.239], [2.327, 8.203, 10.158], [3.926, 9.827, 8.296], [9.764, 5.849, 3.507], [0.287, 3.175, 3.404], [10.187, 7.934, 8.732], [1.45, 7.679, 4.318], [1.448, 1.72, 0.696], [6.585, 6.495, 7.065], [9.218, 6.425, 0.467], [6.252, 0.851, 7.299], [0.633, 9.687, 1.839]]}}, "notes_on_the_results": {"known_limit": "Over the 6 cells of amorphous Si₅₉Al₂₂B₁₉ oxynitride with 49% N, 4 of the 47 B atoms have only two neighbours. The learned potential's fast quench often leaves such atoms, so boron's coordination here, and the properties that depend on it, needn't be a real glass's."}, "run_times": ["melt and quench on the learned potential PET-MAD-S 1.6 (with VASP's single points, to correct its pressure), 5 runs (98 to 100 atoms): 6,607 to 6,892 s each on 4 vCPUs (AMD EPYC).", "r²SCAN+rVV10 relaxation in VASP, 6 runs (98 to 100 atoms): 217 to 472 s each on 16 vCPUs (AMD EPYC, Intel Xeon).", "r²SCAN response to a field in VASP, 4 runs (98 to 100 atoms): 472 to 958 s each on 16 vCPUs (AMD EPYC, Intel Xeon).", "r²SCAN+rVV10 force constants in VASP, 4 runs (98 to 100 atoms): 430 to 748 s each on 16 vCPUs (AMD EPYC).", "r²SCAN+rVV10 elastic constants in VASP, 6 runs (98 to 100 atoms): 584 to 2,668 s each on 16 vCPUs (AMD EPYC, Intel Xeon).", "HSE06 levels in VASP, 4 runs (98 to 100 atoms): 116 to 125 s each on 16 vCPUs (AMD EPYC).", "r²SCAN optical spectrum in VASP, 4 runs (98 to 100 atoms): 419 to 848 s each on 16 vCPUs (AMD EPYC, Intel Xeon).", "melt and quench on the learned potential PET-MAD-S 1.6 (100 atoms): 4,388 s on 4 vCPUs (Intel Xeon)."]}